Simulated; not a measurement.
{"formula": "Nb2OsB2", "space_group": "P4/mnc", "property": "Bader charges", "method": {"name": "r²SCAN, with Bader's analysis of the density", "program": "our DFT code", "known_error": "In our tests on over 100 crystals, our DFT code's and VASP's mean charges of an element differed by 0.01 e in the median, and by about 0.3 e at most, in perchlorates, where our DFT code's match a calculation with all the electrons."}, "notes": ["A Bader charge is not an oxidation state: in a salt it's usually smaller, and in an alloy it also counts how the atoms share the space.", "Our own script averages the atoms' charges, and gives any maximum of the density on a bond between two like atoms of a non-metal or metalloid to those atoms.", "Electrons between the atoms, as in an electride, count as an atom's unless the density has a maximum there.", "The values leave out spin–orbit coupling."], "values": {"mean_charges_e": {"Nb": 1.41, "Os": -0.87, "B": -0.97}, "mean_basin_volumes_Å3": {"Nb": 11.7, "Os": 17.3, "B": 9.5}}, "structure": {"cell": {"a": 5.899, "c": 6.864}, "sites": [["Nb", "8h", 0.1643, 0.3137, 0], ["Os", "4e", 0, 0, 0.2798], ["B", "8g", 0.114, 0.614, 0.25]], "relaxed_in": "r²SCAN", "starting_structure": "a calculated one from the Materials Project"}, "ground_state": {"method": "r²SCAN", "program": "our DFT code", "energy_above_hull_meV_per_atom": 24, "magnetic_order": "none"}, "run_times": {"this_property": ["Our DFT code, r²SCAN single point with Bader charges (20 atoms, 360 k-points): 21 s on 16 vCPUs (AMD EPYC)."]}}